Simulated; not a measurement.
{"formula": "RbHg(OCN)3", "space_group": "Pnma", "property": "orbital make-up of the electronic states", "method": {"name": "r²SCAN, with Löwdin's projections of the states", "program": "our DFT code", "known_error": "In our tests on 61 crystals, our DFT code and VASP agreed within 0.05 eV on a centre and 1 point on a share nine times in ten, but another choice of orbitals often changes a share by 10 to 60% of itself, and typically moves a centre by 0.1 eV, or by 0.3 for an early metal's d and 0.7 for a metal's p."}, "notes": ["Our DFT code projects the states on free atoms' orbitals, made orthogonal by Löwdin's method, and our own script averages over energy, so counts and shares are approximate.", "A shell's centre is the mean energy of the middle 80% of its filled states, over all its element's atoms, and its marks are the means around their 10% and 90% points. Its count includes its share of the bonds, so a formally empty shell has one too.", "What a shell has below the lowest energy that is counted, as in the 2s bands of N, O and F, is left out, so its count can be short.", "Energies are from the valence-band top, and states are counted down to −12 eV, or −17 for Rb 4p and Hg 5d. A shell may have gaps between its marks, so its centre is a mean and needn't be a level. Weight in a distant band can pull a mark far out, and the centre too.", "The shares of the highest filled and the lowest empty state are means over any states that are degenerate with them. Those within 0.3 eV can differ, since a flatter band nearby can outweigh that state.", "These states are calculated without spin–orbit coupling, which would split Hg 5d and Rb 4p.", "The remaining notes are on the crystal's structure and ground state.", "The gap in r²SCAN is typically 20 to 30% too narrow, by our tests."], "caution": "Some of these results are doubtful; see the notes after them.", "structure": {"cell": {"a": 10.483, "b": 4.094, "c": 17.985}, "sites": [["Rb", "4c", 0.0855, 0.25, 0.1619], ["Hg", "4c", 0.1474, 0.25, 0.5352], ["C", "4c", 0.1277, 0.25, 0.3745], ["C", "4c", 0.1163, 0.25, 0.6962], ["C", "4c", 0.1269, 0.25, 0.9684], ["O", "4c", 0.0362, 0.25, 0.9277], ["O", "4c", 0.0415, 0.25, 0.7457], ["O", "4c", 0.1869, 0.25, 0.3184], ["N", "4c", 0.0617, 0.25, 0.4295], ["N", "4c", 0.1969, 0.25, 0.6487], ["N", "4c", 0.2164, 0.25, 0.0096]], "relaxed_in": "r²SCAN", "starting_structure": "a calculated one from the Materials Cloud three-dimensional crystals database, as copied in the data set Massive Atomic Diversity"}, "values": {"filled_shells": {"Rb 4p": {"electrons_per_atom": 6.0, "centre_eV": -8.92, "lower_mark_eV": -9.2, "upper_mark_eV": -8.0}, "Hg 5d": {"electrons_per_atom": 9.8, "centre_eV": -5.1, "lower_mark_eV": -6.8, "upper_mark_eV": -2.9}, "C 2p": {"electrons_per_atom": 1.8, "centre_eV": -5.05, "lower_mark_eV": -6.1, "upper_mark_eV": -2.7}, "O 2p": {"electrons_per_atom": 4.6, "centre_eV": -4.35, "lower_mark_eV": -7.0, "upper_mark_eV": -0.7}, "N 2p": {"electrons_per_atom": 4.0, "centre_eV": -2.78, "lower_mark_eV": -6.5, "upper_mark_eV": -0.4}}, "shares_within_0.3_eV_of_the_valence_band_top_percent": {"N 2p": 50, "O 2p": 31, "Hg 5d": 8, "C 2p": 7, "the rest": 4}, "shares_within_0.3_eV_of_the_conduction_band_bottom_percent": {"C 2p": 18, "O 2p": 12, "N 2p": 5, "Hg 5d": 2, "the rest": 63}, "shares_of_the_highest_filled_state_percent": {"N 2p": 49, "O 2p": 30, "Hg 5d": 10, "C 2p": 8, "the rest": 4}, "shares_of_the_lowest_empty_state_percent": {"N 2p": 6, "C 2p": 5, "O 2p": 4, "Hg 5d": 3, "the rest": 81}}, "ground_state": {"method": "r²SCAN", "program": "our DFT code", "energy_above_hull_meV_per_atom": 188, "magnetic_order": "none"}, "notes_on_the_results": {"notes": ["The highest energy at which Rb 4p holds most of the states is −8.69 eV, and the next band begins 0.55 eV above that.", "The rest of the states lies in shells that aren't named, such as most elements' outer s, or in no orbital, as between the atoms. At the conduction-band bottom it is so large that the named shells are a poor description. Most metals' empty p shells aren't projected on, so their neighbours' counts and shares take in part of that weight."]}, "run_times": {"this_property": ["Our DFT code, r²SCAN single point with density of states (44 atoms, 54 k-points, 336-point k-mesh for the density of states): 1.9 min on 16 vCPUs (AMD EPYC)."]}}